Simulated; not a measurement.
{"formula": "Tl3Mg2ZnF9", "space_group": "P-3m1", "property": "spin–orbit splittings at the band edges", "method": {"name": "r²SCAN with spin–orbit coupling", "program": "dft", "known_error": "In our tests on 11 semiconductors with no atom heavier than tellurium, r²SCAN's split-off energies were typically 5% under the measured ones (in Carrier and Wei, arXiv:cond-mat/0403409), while its gaps are usually too narrow, and its spin splittings have had only one test against measurement (Sakano et al., arXiv:1205.3005)."}, "notes": ["The bands, and so the gap, were made self-consistent with spin–orbit coupling, with no atom moved.", "The crystal has an inversion, which with time reversal keeps every level twofold, so no band's spins are split.", "The remaining notes are on the crystal's structure and ground state.", "Without spin–orbit coupling, the gap in r²SCAN of a halide of Tl or Pb is typically about 10% too narrow.", "With spin–orbit coupling a gap in r²SCAN is usually too narrow, so it needn't be nearer the real one than the gap without."], "values": {"r²SCAN_gap_without_the_coupling_eV": 4.51, "r²SCAN_gap_with_the_coupling_eV": 4.31, "valence_top_at": "M", "conduction_bottom_at": "L", "valence_spin_splitting_meV": 0, "valence_spin_splitting_coefficient_α_eV_Å": 0, "conduction_spin_splitting_meV": 0, "conduction_spin_splitting_coefficient_α_eV_Å": 0}, "structure": {"cell": {"a": 5.788, "c": 7.091}, "sites": [["Tl", "1a", 0, 0, 0], ["Tl", "2d", "1/3", "2/3", 0.3365], ["Mg", "2d", "1/3", "2/3", 0.8371], ["Zn", "1b", 0, 0, 0.5], ["F", "3e", 0.5, 0, 0], ["F", "6i", 0.1684, 0.8316, 0.6692]], "relaxed_in": "r²SCAN", "starting_structure": "a calculated one from the Alexandria database"}, "ground_state": {"method": "r²SCAN", "program": "dft", "energy_above_hull_meV_per_atom": 1, "magnetic_order": "none"}, "notes_on_the_results": {"notes": ["Without the coupling, neither edge is a threefold level that lies clear of the other bands, so no split-off energy is given."]}, "run_times": {"this_property": ["r²SCAN+SOC single point with band energies (15 atoms, 4×4×4 k-mesh, with a search for the band edges over many further k-points): 14 s on 16 vCPUs (Intel Xeon)."]}}